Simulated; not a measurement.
{"conductor": "Al (fcc)", "boundary": "Σ3 (111)[1-10] symmetric tilt boundary (the coherent twin)", "disorientation_deg": 60.0, "guest": "Ti", "series": ["The resistance that guests add to the Σ3 (111)[1-10] symmetric tilt boundary of Al (fcc)", "The resistance that Ti adds to conductors' grain boundaries"], "method": "Landauer transmission at zero bias between two semi-infinite perfect crystals, from plane-wave PAW DFT in our DFT code, in r²SCAN, PBEsol and LAK (the meta-GGA of Lebeda, Aschebrock and Kümmel), all on one structure. The junction's potential comes from a slab of 46 atoms, with about 15 Å or more of each crystal, k-points that span 38 Å or more, a Gaussian smearing of 0.1 eV and no search for lower electronic states. Each crystal's potential comes from a bulk run of its own. The plane waves fade out smoothly around 360 eV in r²SCAN, 330 eV in PBEsol and 570 eV in LAK. The conductance per area, G, is averaged over the electrons' energies at 300 K, with the atoms at rest, and is summed over 1,465 inequivalent k-points in r²SCAN, which the program refined. With G₁ and G₂ the perfect crystals' ballistic conductances, the specific resistance is 1/G − (1/G₁ + 1/G₂)/2, a formula that takes the arriving electrons' directions to be randomised. 1 fΩ m² is 10⁻¹⁵ Ω m². Those sizes and methods are of the cell with 7.24 guests per nm². The clean boundary has the same cutoffs, in its own repeat.", "structure_found_by": "The clean boundary is flat, ordered and at 0 K. 4,520 trials on interatomic potentials, ranked by the learned potential PET-MAD, proposed its forms. r²SCAN relaxed the best in a periodic bicrystal, whose boundaries are about 14 Å apart, and this is the lowest that ended soundly, or the simplest that ties with it. It was then set between two perfect crystals at r²SCAN's lattice, which were held at the offset of that bicrystal's grains, and r²SCAN relaxed the 21 Å between them again, in a slab with about 7 Å or more of each. At 1.21 guests per nm², a learned potential proposed the guest's sites, r²SCAN relaxed 2 of them, and the lowest sound one was taken. Each denser cell starts from that site in a smaller repeat, with no new search, so it needn't be the lowest form at its coverage, and whether it would form wasn't calculated. Every cell was relaxed as a bicrystal with guests at one of its two boundaries, whose grains could part and slide, and then between perfect crystals as the clean one was. The guests are an ordered array, and not a random one. The dilute guest had no moment over 0.1 μB, so no cell has spin.", "tests": "On 15 ordered grain boundaries in 11 conductors, 25 Å of each crystal in the slab changed the resistance by at most 0.5%. Relaxing a region about 10 Å thicker around each of those boundaries changed its resistance by at most 2%. As a second code, SIESTA with TBtrans repeated 200 of our smaller ordered boundaries in PBEsol, on the same structures and by the same formula. Of those, 95 had a guest, and 183 were drawn at random. It gave no result on 2 more. Our DFT code's whole resistance differed from SIESTA's by a median 1.3%, and by at most 20%. In seven null tests, in which the guest was the host's own atom in a shaken supercell, the resistance came within 1.5% of the clean boundary's, and our margin for a real change is twice that. Without the refined run, what the guests add in the main method moved by a median 0.2% of the clean boundary's resistance, and by at most 3%, in 51 cells of 19 cases. A null test at copper's coherent twin was then 3.6% off, so without that run the margin is 7% at a boundary that reflects under a tenth.", "lab_check": "We found no usable measurement of what a known amount of an impurity adds to a boundary's resistance. On elemental metals' clean boundaries this method missed its lab check, as in earlier studies, since real polycrystals resisted up to several times as much.", "the_dilute_site": {"about": "In r²SCAN, PBEsol and RPBE, on r²SCAN's structures, scaled to each method's lattice, at a fixed length and at 0 K. A negative energy favours the boundary over the guest's lowest site in the bulk. In 20 tests, twice the area moved such an energy by about 0.04 eV on average (3 to 6% of the mean size), and by 0.2 eV at most. The lab check above isn't of these energies.", "sort": "in place of Al", "distance_from_the_boundary's_plane_A": 0.0, "segregation_energy_eV": {"r²SCAN": 0.0}}, "by_coverage": [{"guests_per_nm2": 1.21, "guests'_spacing_along_their_rows_and_between_those_A": [9.8, 8.4], "doubts": ["Some of these results are doubtful; see the notes after them."], "results": {"r²SCAN": {"specific_resistance_fOhm_m2": 0.283, "conductance_per_fOhm_m2": 1.002, "perfect_crystal's_ballistic_conductance_per_fOhm_m2": 1.4, "percent_of_channels_reflected": 28.3, "program's_estimate_of_the_k_sum's_error_in_the_conductance_percent": 0.8}, "PBEsol": {"specific_resistance_fOhm_m2": 0.259, "conductance_per_fOhm_m2": 1.066, "perfect_crystal's_ballistic_conductance_per_fOhm_m2": 1.47, "percent_of_channels_reflected": 27.6, "program's_estimate_of_the_k_sum's_error_in_the_conductance_percent": 0.7}, "LAK": {"specific_resistance_fOhm_m2": 0.287, "conductance_per_fOhm_m2": 0.9839, "perfect_crystal's_ballistic_conductance_per_fOhm_m2": 1.37, "percent_of_channels_reflected": 28.2, "program's_estimate_of_the_k_sum's_error_in_the_conductance_percent": 0.7}}, "clean_boundary's_specific_resistance_fOhm_m2": {"r²SCAN": 0.136, "PBEsol": 0.132, "LAK": 0.134}, "added_resistance_fOhm_m2": {"r²SCAN": 0.147, "PBEsol": 0.127, "LAK": 0.152}, "added_as_percent_of_the_clean": {"r²SCAN": 108, "PBEsol": 97, "LAK": 113}, "agreement": "All 3 methods with a value have it raise the resistance, by 97% to 113%.", "in_r²SCAN": {"guest's_neighbours_within_1.25_times_its_shortest_bonds_A": {"Al": [2.81, 2.81, 2.81, 2.81, 2.81, 2.81, 2.81, 2.81, 2.81, 2.81, 2.81, 2.81]}, "widening_over_the_clean_boundary_A": 0.0, "grains'_slide_from_the_start_A": 0.0, "largest_change_in_a_distance_under_3.5_A_from_the_start_A": 0.01, "guest's_Bader_charge_e": "left out, as the program doubted its basins"}, "notes_on_the_results": {"doubts": ["In r²SCAN and PBEsol and LAK this cell or the clean one lacks the second, refined self-consistent run, so their difference is less sure."]}}, {"guests_per_nm2": 2.89, "guests'_spacing_along_their_rows_and_between_those_A": [4.9, 7.1], "doubts": ["Some of these results are doubtful; see the notes after them."], "results": {"r²SCAN": {"specific_resistance_fOhm_m2": 0.468, "conductance_per_fOhm_m2": 0.8454, "perfect_crystal's_ballistic_conductance_per_fOhm_m2": 1.4, "percent_of_channels_reflected": 39.6, "program's_estimate_of_the_k_sum's_error_in_the_conductance_percent": 0.6}, "PBEsol": {"specific_resistance_fOhm_m2": 0.45, "conductance_per_fOhm_m2": 0.8849, "perfect_crystal's_ballistic_conductance_per_fOhm_m2": 1.47, "percent_of_channels_reflected": 39.9, "program's_estimate_of_the_k_sum's_error_in_the_conductance_percent": 0.7}, "LAK": {"specific_resistance_fOhm_m2": 0.468, "conductance_per_fOhm_m2": 0.8354, "perfect_crystal's_ballistic_conductance_per_fOhm_m2": 1.37, "percent_of_channels_reflected": 39.1, "program's_estimate_of_the_k_sum's_error_in_the_conductance_percent": 0.6}}, "clean_boundary's_specific_resistance_fOhm_m2": {"r²SCAN": 0.136, "PBEsol": 0.132, "LAK": 0.134}, "added_resistance_fOhm_m2": {"r²SCAN": 0.332, "PBEsol": 0.319, "LAK": 0.334}, "added_as_percent_of_the_clean": {"r²SCAN": 245, "PBEsol": 242, "LAK": 248}, "agreement": "All 3 methods with a value have it raise the resistance, by 242% to 248%.", "in_r²SCAN": {"guest's_neighbours_within_1.25_times_its_shortest_bonds_A": {"Al": [2.8, 2.8, 2.8, 2.8, 2.8, 2.8, 2.8, 2.8, 2.8, 2.8, 2.81, 2.81]}, "widening_over_the_clean_boundary_A": -0.02, "grains'_slide_from_the_start_A": 0.0, "largest_change_in_a_distance_under_3.5_A_from_the_start_A": 0.09, "guest's_Bader_charge_e": "left out, as the program doubted its basins"}, "notes_on_the_results": {"doubts": ["In r²SCAN and PBEsol and LAK this cell or the clean one lacks the second, refined self-consistent run, so their difference is less sure."]}}, {"guests_per_nm2": 7.24, "guests'_spacing_along_their_rows_and_between_those_A": [2.8, 4.9], "doubts": ["Some of these results are doubtful; see the notes after them."], "results": {"r²SCAN": {"specific_resistance_fOhm_m2": 0.852, "conductance_per_fOhm_m2": 0.6379, "perfect_crystal's_ballistic_conductance_per_fOhm_m2": 1.4, "percent_of_channels_reflected": 54.4, "program's_estimate_of_the_k_sum's_error_in_the_conductance_percent": 0.6}, "PBEsol": {"specific_resistance_fOhm_m2": 0.849, "conductance_per_fOhm_m2": 0.6545, "perfect_crystal's_ballistic_conductance_per_fOhm_m2": 1.47, "percent_of_channels_reflected": 55.5, "program's_estimate_of_the_k_sum's_error_in_the_conductance_percent": 0.7}, "LAK": {"specific_resistance_fOhm_m2": 0.854, "conductance_per_fOhm_m2": 0.6316, "perfect_crystal's_ballistic_conductance_per_fOhm_m2": 1.37, "percent_of_channels_reflected": 53.9, "program's_estimate_of_the_k_sum's_error_in_the_conductance_percent": 0.6}}, "clean_boundary's_specific_resistance_fOhm_m2": {"r²SCAN": 0.136, "PBEsol": 0.132, "LAK": 0.134}, "added_resistance_fOhm_m2": {"r²SCAN": 0.717, "PBEsol": 0.717, "LAK": 0.719}, "added_as_percent_of_the_clean": {"r²SCAN": 528, "PBEsol": 545, "LAK": 535}, "agreement": "All 3 methods with a value have it raise the resistance, by 528% to 545%.", "in_r²SCAN": {"guest's_neighbours_within_1.25_times_its_shortest_bonds_A": {"Al": [2.8, 2.8, 2.8, 2.8, 2.82, 2.82, 2.82, 2.82, 2.85, 2.85], "Ti": [2.82, 2.82]}, "widening_over_the_clean_boundary_A": -0.02, "grains'_slide_from_the_start_A": 0.0, "largest_change_in_a_distance_under_3.5_A_from_the_start_A": 0.05, "guest's_Bader_charge_e": "left out, as the program doubted its basins"}, "notes_on_the_results": {"doubts": ["In r²SCAN and PBEsol and LAK this cell or the clean one lacks the second, refined self-consistent run, so their difference is less sure."]}}], "the_boundary": {"about": "In r²SCAN, for the clean boundary in the periodic bicrystal. A bond joins atoms within 3.41 Å. An atom is disturbed if its neighbours lie, as a root mean square, over a tenth of the shortest bond from their places in either grain. So small an energy is sensitive to the k-points. ", "lattice_constants_A": [3.995, 3.995, 3.995], "energy_J_m2": 0.067, "excess_volume_A3_per_A2": 0.03, "repeat's_area_A2": 6.9, "the_boundary's_plane_is": "a mirror", "disturbed_atoms_per_nm2": 14.5, "net_bonds_missing_per_nm2": 0.0, "shortest_distances_A": {"bicrystal": {"Al–Al": 2.82}, "bulk": {"Al–Al": 2.82}}}, "structure_at_7.24_guests_per_nm2": {"guest's_place_among_the_atoms_between_counted_from_0": 8, "repeat_in_the_plane_A": [[2.8246, 0.0, 0.0], [0.0, 4.8924, 0.0]], "lower_crystal": {"fills_the_heights_below_A": 3.489, "vectors_A": [[1.4123, -2.4462, 0.0], [2.8246, 0.0, 0.0], [1.4123, -0.8154, 2.3063]], "atoms_A": [["Al", 2.122, 3.681, 6.949]]}, "atoms_between_A": [["Al", 0.71, 4.498, 4.646], ["Al", 2.122, 2.042, 4.65], ["Al", 2.122, 3.676, 6.964], ["Al", 0.71, 1.239, 6.968], ["Al", 0.71, 2.87, 9.261], ["Al", 2.122, 0.419, 9.257], ["Al", 0.71, 4.5, 11.565], ["Al", 2.123, 2.038, 11.581], ["Ti", 0.711, 1.196, 13.869], ["Al", 2.123, 3.668, 13.869], ["Al", 2.122, 2.037, 16.158], ["Al", 0.71, 4.499, 16.174], ["Al", 2.122, 0.419, 18.482], ["Al", 0.71, 2.87, 18.478], ["Al", 0.71, 1.238, 20.771], ["Al", 2.122, 3.675, 20.775], ["Al", 2.122, 2.042, 23.089], ["Al", 0.709, 4.498, 23.093]], "upper_crystal": {"fills_the_heights_above_A": 24.25, "vectors_A": [[-1.4123, 2.4462, 0.0], [-2.8246, 0.0, 0.0], [-1.4123, 0.8154, 2.3063]], "atoms_A": [["Al", 0.709, 1.234, 20.79]]}}, "notes_on_the_results": {"doubts": ["In r²SCAN the guest hardly binds to this boundary, if at all, so it wouldn't gather there. Its site lies 0.0 Å from the plane."]}, "run_times": ["r²SCAN relaxation between two leads, in our DFT code, 2 runs (15 to 30 atoms): 4 to 58 s each on 16 vCPUs (AMD EPYC, Intel Xeon).", "r²SCAN relaxation of a bicrystal and its third vector, in our DFT code, 2 runs (144 atoms): 44 to 56 s each on 32 vCPUs (AMD EPYC, Intel Xeon).", "r²SCAN relaxation between two leads, in our DFT code, 2 runs (75 to 180 atoms): 54 to 68 s each on 32 vCPUs (AMD EPYC, Intel Xeon).", "r²SCAN transmission in our DFT code (276 atoms): 167 s on one H100.", "PBEsol transmission in our DFT code (276 atoms): 143 s on one H100.", "LAK transmission in our DFT code (276 atoms): 291 s on one H100.", "r²SCAN transmission in our DFT code, 2 runs (23 to 46 atoms): 62 to 713 s each on 16 vCPUs (Intel Xeon).", "PBEsol transmission in our DFT code, 2 runs (23 to 46 atoms): 55 to 223 s each on 16 vCPUs (AMD EPYC, Intel Xeon).", "LAK transmission in our DFT code, 2 runs (23 to 46 atoms): 64 to 686 s each on 16 vCPUs (Intel Xeon, Intel Xeon 6975P-C).", "r²SCAN relaxation of a bicrystal and its third vector, in our DFT code, 4 runs (24 to 60 atoms): 10 to 32 s each on 16 vCPUs (AMD EPYC, Intel Xeon).", "r²SCAN transmission in our DFT code (115 atoms): 223 s on 32 vCPUs (AMD EPYC).", "PBEsol transmission in our DFT code (115 atoms): 538 s on 32 vCPUs (Intel Xeon).", "LAK transmission in our DFT code (115 atoms): 3,088 s on 32 vCPUs (Intel Xeon)."]}